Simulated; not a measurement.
{"formula": "La2CuSn3", "space_group": "Cm", "property": "Bader charges", "method": {"name": "r²SCAN, with Bader's analysis of the density", "program": "our DFT code", "known_error": "In our tests on over 100 crystals, our DFT code's and VASP's mean charges of an element differed by 0.01 e in the median, and by about 0.3 e at most, in perchlorates, where our DFT code's match a calculation with all the electrons."}, "notes": ["A Bader charge is not an oxidation state: in a salt it's usually smaller, and in an alloy it also counts how the atoms share the space.", "Our own script averages the atoms' charges, and gives any maximum of the density on a bond between two like atoms of a non-metal or metalloid to those atoms.", "Electrons between the atoms, as in an electride, count as an atom's unless the density has a maximum there.", "The values leave out spin–orbit coupling."], "caution": "The crystal's structure or ground state is in some doubt; see the notes after the results.", "values": {"mean_charges_e": {"La": 1.32, "Cu": -0.44, "Sn": -0.73}, "mean_basin_volumes_Å3": {"La": 24.7, "Cu": 18.9, "Sn": 30.1}}, "structure": {"cell": {"a": 11.695, "b": 4.638, "c": 7.703, "beta": 130.55}, "sites": [["La", "2a", 0, 0, 0], ["La", "2a", 0.1129, 0, 0.6335], ["Cu", "2a", 0.3828, 0, 0.2306], ["Sn", "2a", 0.3873, 0, 0.5949], ["Sn", "2a", 0.6721, 0, 0.4051], ["Sn", "2a", 0.7457, 0, 0.0626]], "relaxed_in": "r²SCAN", "starting_structure": "a calculated one from the Alexandria database"}, "ground_state": {"method": "r²SCAN", "program": "our DFT code", "energy_above_hull_meV_per_atom": 94, "magnetic_order": "ferromagnetic", "kind_of_order_is_decided_in_this_method": false}, "notes_on_the_results": {"notes": ["The remaining notes are on the crystal's structure and ground state.", "The magnetic order is undecided, since the lowest states are too close to rank with confidence. DFT often gives a metal weak moments that the real one lacks, so this one's may not be real."]}, "run_times": {"this_property": ["Our DFT code, r²SCAN single point with Bader charges (6 atoms, 576 k-points, spin-polarised): 85 s on 16 vCPUs (Intel Xeon)."]}}